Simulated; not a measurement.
{"series": "β-Hydride elimination from NEtMe in Ge(NEtMe)Z3, in the gas", "what_changes": "the ligand Z, which stays", "about": "These values are gathered from the members' own records, and the series may have further members that aren't given here. A pair of members is compared in the methods that have both. The methods disagree on it if two put it in opposite orders, each by more than any stated margin, and it's otherwise too close to tell if one is within that margin. Signs are counted likewise. A percentage is null where the mean size is within the margin. Agreement between methods doesn't show that they're right.", "quantities": [{"quantity": "the reaction's enthalpy at 298 K, in kJ/mol", "methods_and_checks": ["Single points, in Gaussian bases, on PBE0-D3(BJ) structures, with shared vibrational and spin–orbit terms. CCSD(T) is in a triple-zeta basis, with MP2's correction to quadruple zeta. A member may never have been made. The check that follows covers only the members that are marked as within it. On 16 measured enthalpies of reductive elimination (of H2, CH4, SiH4 or a halogen, mostly from groups 13 and 14), ωB97M-V is off by a mean of 11 kJ/mol (3.7%), and passes the marks that were set beforehand."], "members": [{"member": "GeH3(NEtMe) (Z = H)", "ωB97M-V": 66.0, "PBE0-D3(BJ)": 72.5, "r²SCAN-D4": 63.4, "ωB97M(2)": 68.6, "CCSD(T)": 67.1}, {"member": "GeMe3(NEtMe) (Z = Me)", "ωB97M-V": 83.2, "PBE0-D3(BJ)": 87.9, "r²SCAN-D4": 79.3, "ωB97M(2)": 84.4, "CCSD(T)": 84.0}, {"member": "GeCl3(NEtMe) (Z = Cl)", "ωB97M-V": 98.1, "PBE0-D3(BJ)": 104.5, "r²SCAN-D4": 96.7, "ωB97M(2)": 102.0, "CCSD(T)": 100.6}, {"member": "Ge(NEtMe)4 (Z = NEtMe, ethylmethylamido)", "ωB97M-V": 105.5, "PBE0-D3(BJ)": 106.3, "r²SCAN-D4": 97.7, "ωB97M(2)": 103.1}], "agreement": {"margin": 4.0, "all methods": {"on_each_member's_sign": {"agree": 4, "disagree": 0}, "on_each_pair's_order": {"agree": 5, "disagree": 0, "too_close_to_tell": 1}}, "PBE0-D3(BJ) against ωB97M-V": {"on_each_member's_sign": {"agree": 4, "disagree": 0}, "on_each_pair's_order": {"agree": 5, "disagree": 0, "too_close_to_tell": 1}, "mean_difference": 4.6, "mean_absolute_difference_as_percent_of_the_mean_size": 5.2, "mean_absolute_difference_in_changes_between_members_as_percent_of_their_mean_size": 14.1}, "r²SCAN-D4 against ωB97M-V": {"on_each_member's_sign": {"agree": 4, "disagree": 0}, "on_each_pair's_order": {"agree": 5, "disagree": 0, "too_close_to_tell": 1}, "mean_difference": -3.92, "mean_absolute_difference_as_percent_of_the_mean_size": 4.5, "mean_absolute_difference_in_changes_between_members_as_percent_of_their_mean_size": 15.4}, "ωB97M(2) against ωB97M-V": {"on_each_member's_sign": {"agree": 4, "disagree": 0}, "on_each_pair's_order": {"agree": 5, "disagree": 0, "too_close_to_tell": 1}, "mean_difference": 1.32, "mean_absolute_difference_as_percent_of_the_mean_size": 2.9, "mean_absolute_difference_in_changes_between_members_as_percent_of_their_mean_size": 15.2}, "CCSD(T) against ωB97M-V": {"on_each_member's_sign": {"agree": 3, "disagree": 0}, "on_each_pair's_order": {"agree": 3, "disagree": 0}, "mean_difference": 1.47, "mean_absolute_difference_as_percent_of_the_mean_size": 1.8, "mean_absolute_difference_in_changes_between_members_as_percent_of_their_mean_size": 5.3}}}, {"quantity": "the saddle point's enthalpy over the separate reactants at 298 K, in kJ/mol", "methods_and_checks": ["Single points, in Gaussian bases, on PBE0-D3(BJ) structures, with shared vibrational and spin–orbit terms. CCSD(T) is in a triple-zeta basis, with MP2's correction to quadruple zeta. A member may never have been made. The check that follows covers only the members that are marked as within it. A check on 9 measured activation energies (of β-hydride elimination from alkyls of B, Al and Ga, and of the decay of SiH4, Si2H6 and GeH4) missed its marks, as only 5 gave a saddle in PBE0. With ωB97M-V added for such saddles, 9 of the same cases give one, and ωB97M-V is off by a mean of 10 kJ/mol (6.3%), and most on Si2H6, whose saddle lies under its products. Its changes between like molecules are 83% off, and too few are clear for a verdict."], "members": [{"member": "GeH3(NEtMe) (Z = H)", "ωB97M-V": 307.1, "PBE0-D3(BJ)": 295.9, "r²SCAN-D4": 286.1, "ωB97M(2)": 314.4, "CCSD(T)": 314.5}, {"member": "GeMe3(NEtMe) (Z = Me)", "ωB97M-V": 311.6, "PBE0-D3(BJ)": 303.8, "r²SCAN-D4": 292.1, "ωB97M(2)": 316.7, "CCSD(T)": 317.3}, {"member": "GeCl3(NEtMe) (Z = Cl)", "ωB97M-V": 274.2, "PBE0-D3(BJ)": 263.2, "r²SCAN-D4": 250.8, "ωB97M(2)": 280.1, "CCSD(T)": 281.6}, {"member": "Ge(NEtMe)4 (Z = NEtMe, ethylmethylamido)", "ωB97M-V": 293.4, "PBE0-D3(BJ)": 281.2, "r²SCAN-D4": 265.8, "ωB97M(2)": 292.8}], "agreement": {"margin": 4.0, "all methods": {"on_each_member's_sign": {"agree": 4, "disagree": 0}, "on_each_pair's_order": {"agree": 5, "disagree": 0, "too_close_to_tell": 1}}, "PBE0-D3(BJ) against ωB97M-V": {"on_each_member's_sign": {"agree": 4, "disagree": 0}, "on_each_pair's_order": {"agree": 6, "disagree": 0}, "mean_difference": -10.6, "mean_absolute_difference_as_percent_of_the_mean_size": 3.6, "mean_absolute_difference_in_changes_between_members_as_percent_of_their_mean_size": 10.6}, "r²SCAN-D4 against ωB97M-V": {"on_each_member's_sign": {"agree": 4, "disagree": 0}, "on_each_pair's_order": {"agree": 6, "disagree": 0}, "mean_difference": -22.9, "mean_absolute_difference_as_percent_of_the_mean_size": 7.7, "mean_absolute_difference_in_changes_between_members_as_percent_of_their_mean_size": 21.2}, "ωB97M(2) against ωB97M-V": {"on_each_member's_sign": {"agree": 4, "disagree": 0}, "on_each_pair's_order": {"agree": 5, "disagree": 0, "too_close_to_tell": 1}, "mean_difference": 4.42, "mean_absolute_difference_as_percent_of_the_mean_size": 1.6, "mean_absolute_difference_in_changes_between_members_as_percent_of_their_mean_size": 19.5}, "CCSD(T) against ωB97M-V": {"on_each_member's_sign": {"agree": 3, "disagree": 0}, "on_each_pair's_order": {"agree": 2, "disagree": 0, "too_close_to_tell": 1}, "mean_difference": 6.83, "mean_absolute_difference_as_percent_of_the_mean_size": 2.3, "mean_absolute_difference_in_changes_between_members_as_percent_of_their_mean_size": 4.5}}}]}